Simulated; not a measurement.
{"formula": "NaLaMgTeO6", "space_group": "P2_1/m", "property": "refractive index and optical absorption", "method": {"name": "r²SCAN by independent particles, moved to HSE06's gap, without excitons, local fields, phonons or spin–orbit coupling", "program": "dft", "known_error": "In our tests on 54 crystals with direct gaps over 1.2 eV, it missed the refractive index measured below the gap by 3% on average, while Abbe numbers were about a quarter too high, and absorption near the edge was often only half the measured."}, "notes": ["If p, d or f levels of Te form a band edge, spin–orbit coupling mixes them, which can brighten a weak or forbidden transition, though not one that parity forbids, and can shrink the spread between polarisations. r²SCAN misplaces the f levels of La, so the transitions from or to them are unreliable.", "The remaining notes are on the crystal's structure and ground state.", "The gap in r²SCAN is typically 20 to 30% too narrow, by our tests."], "values": {"refractive_index_at_long_wavelengths": 1.87, "electronic_permittivity": 3.5, "refractive_index_at_589_nm": 1.9, "refractive_index_at_589_nm_by_polarisation": {"along c": 1.89, "along b": 1.9, "perpendicular to the bc plane": 1.91}, "birefringence_at_long_wavelengths": 0.021, "birefringence_at_589_nm": 0.023, "abbe_number": 45, "onset_of_direct_absorption_at_1_per_μm_eV": 5.25, "onset_above_band_gap_eV": 0.53, "onset_of_direct_absorption_at_10_per_μm_eV": 5.73, "direct_absorption_at_589_nm_per_μm": 0, "efficiency_of_an_ideal_solar_cell_0.5_μm_thick_by_direct_absorption_percent": 0.0}, "structure": {"cell": {"a": 5.569, "b": 5.542, "c": 7.86, "beta": 90.29}, "sites": [["Na", "2e", 0.2364, 0.25, 0.4993], ["La", "2e", 0.2451, 0.25, 0.0012], ["Mg", "2e", 0.7484, 0.25, 0.2682], ["Te", "2e", 0.7445, 0.25, 0.7434], ["O", "2e", 0.6695, 0.25, 0.5132], ["O", "2e", 0.8069, 0.25, 0.9931], ["O", "4f", 0.0162, 0.5051, 0.2662], ["O", "4f", 0.4951, 0.509, 0.2008]], "relaxed_in": "r²SCAN", "starting_structure": "a calculated one from the Materials Project"}, "ground_state": {"method": "r²SCAN", "program": "dft", "energy_above_hull_meV_per_atom": 0, "magnetic_order": "none"}, "notes_on_the_results": {"notes": ["Every transition is moved up by 1.07 eV, which makes the least direct gap 4.74 eV, as in HSE06. That is also its band gap, to within 0.02 eV.", "The transition across r²SCAN's least direct gap, at Γ, is weak: its Kane energy 2|p|²/m is 0.09 eV, as a mean over polarisations. That is summed over the 2 transitions within about 0.03 eV of the lowest. The first transition at that point whose mean Kane energy is 1 eV or more lies 0.55 eV higher.", "Direct absorption that is under 1 per μm, but can still matter in a thick piece, begins at the least direct gap of 4.74 eV.", "Some polarisation reaches 1 per μm at 5.19 eV, and at 5.35 eV all of them do, a spread of 0.16 eV. The first polarisation lies along b and the last at 35° from c, 90° apart.", "Up to 12 eV, the mean ε₂, smoothed, has peaks of 2.5 at 6.9 eV and 5.7 at 10.8 eV.", "The onsets share the error of HSE06's gap. In our tests on crystals other than halides to which it gave 4 to 6 eV, HSE06 missed 14 measured band gaps by 0.4 eV on average, nearly always too narrow, and 28 edges of absorption by as much, either way."]}, "run_times": {"this_property": ["HSE06 single point with band energies (20 atoms, 24 k-points, bands at 5 k-points): 25 s on 16 vCPUs (AMD EPYC).", "r²SCAN single point with independent-particle optics, 2 runs (20 atoms, 72 k-points): 27 s (1 k-point for the optics, 57 empty bands) and 9.3 min (79 empty bands) on 4 vCPUs (AMD EPYC).", "Together these used 46 vCPU-minutes."]}}